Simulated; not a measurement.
{"formula": "HfTe2S6", "space_group": "C2/m", "property": "large polarons", "method": {"name": "r²SCAN+rVV10, by Fröhlich's model and Feynman's solution of it, from the band masses, the Born charges and the vibrations at Γ, with the response to a field in r²SCAN", "program": "dft", "known_error": "In our tests on six simple semiconductors and halides, the electrons' coupling lay within 20% of the value that follows from measurements in five (listed by Devreese, arXiv:cond-mat/0004497) and was half of it in CuCl (whose measured phonon we took from memory), and holes, edges of d or f bands and compounds of Pb, Bi or Po weren't tested."}, "notes": ["Spin–orbit coupling is left out. Where an edge is made of the levels of Hf or Te, other than s levels, it can change that carrier's mass severalfold, and the other values change with the mass.", "Masses are in electron masses, at the polar phonons' energy from each band edge, and α is the Fröhlich coupling. The model leaves out short-range forces, which can trap a carrier whatever its α.", "Here k is in the reciprocal vectors of the cell that is given.", "The remaining notes are on the crystal's structure and ground state.", "Without spin–orbit coupling, a narrow gap in r²SCAN+rVV10 of a compound of Sb, Te, Hg or Tl can be too wide as well as too narrow."], "caution": "Some of these results are doubtful; see the notes after them.", "structure": {"cell": {"a": 12.118, "b": 3.73, "c": 10.611, "beta": 114.05}, "sites": [["Hf", "2a", 0, 0, 0], ["Te", "4i", 0.3336, 0, 0.6697], ["S", "4i", -0.0057, 0, 0.2369], ["S", "4i", 0.3361, 0, 0.4152], ["S", "4i", 0.3402, 0, 0.9191]], "relaxed_in": "r²SCAN+rVV10", "starting_structure": "a calculated one from the Alexandria database"}, "values": {"electron_frohlich_coupling": null, "electron_polaron_binding_meV": null, "electron_polaron_mass_m_e": null, "hole_frohlich_coupling": null, "hole_polaron_binding_meV": null, "hole_polaron_mass_m_e": null, "mean_longitudinal_polar_phonon_meV": null}, "ground_state": {"method": "r²SCAN+rVV10", "program": "dft", "energy_above_hull_meV_per_atom": 82, "magnetic_order": "none"}, "notes_on_the_results": {"notes": ["A vibration at Γ is imaginary, at 53i cm⁻¹, so the crystal would distort. That vibration's kinetic energy is 71% Te and 29% S.", "ε∞ is 11.53. What follows is for the undistorted crystal, and leaves out any vibration that stays imaginary with the long wave's own field. By the others, 1/ε∞ − 1/ε₀, as a mean over directions, is 0.0807. The longitudinal polar modes that screen most lie between 17 and 37 meV. Of all this, only ε∞ counts as a value.", "Electrons, at a point near k = (0.38, 0, −0.17): the conductivity mass is 0.39, and α uses ⟨√m⟩² = 0.48. Summed over the polar modes, α is 1.40, and with a mean phonon of 25 meV the length √(ħ/2mω) is 17.8 Å. The polaron is bound by 36.0 meV, and its mass is 0.53. With the band's anisotropy, the coupling is taken to add to the polaron's mass as α = 1.66 would in a round band. By direction and band, the masses run from about 0.23 to 2.6 or more, so one mass stands for them only roughly. Another valley at the zone-boundary point k = (0, 0, 0.5), 0.11 eV further from the gap, is left out. None of these numbers for the electrons counts as a value, since the crystal would distort.", "Holes, at the zone-boundary point k = (0, 0, 0.5): the conductivity mass is 0.39, and α uses ⟨√m⟩² = 0.55. Summed over the polar modes, α is 1.52, and with a mean phonon of 25 meV the length √(ħ/2mω) is 16.5 Å. The polaron is bound by 39.3 meV, and its mass is 0.57. With the band's anisotropy, the coupling is taken to add to the polaron's mass as α = 1.96 would in a round band. By direction and band, the masses run from about 0.16 to 2.1 or more, so one mass stands for them only roughly. None of these numbers for the holes counts as a value, since the crystal would distort, and since in r²SCAN+rVV10 another valley at the zone-boundary point k = (1, 0, 0), or a flat stretch of the band, lies within 0.05 eV of their edge, and the model leaves that out.", "With so narrow a calculated gap, ε∞ and a light band's mass can be far off, and the polarons' values with them."]}, "run_times": {"this_property": ["r²SCAN+rVV10 finite-difference Γ-point phonons with their ground state (9 atoms, 120 k-points): 2.1 min on 16 vCPUs (Intel Xeon).", "r²SCAN DFPT permittivity and Born charges with their ground state (9 atoms, 120 k-points, 625-point k-mesh for the density and further k-points of its own for the field's response): 1.8 min on 16 vCPUs (Intel Xeon).", "r²SCAN+rVV10 single point with band energies, 2 runs (9 atoms, 36 k-points): 9 s (bands at 105 k-points) and 14 s (bands at 197 k-points) on 16 vCPUs (Intel Xeon).", "r²SCAN+rVV10 single point with band energies, 7 runs (9 atoms, 36 k-points): from 6 s (bands at 1 k-point) to 11 s (bands at 15 k-points) on 4 vCPUs (Intel Xeon), summing to 56 s.", "Together these used 72 vCPU-minutes."]}}